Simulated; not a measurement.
{"formula": "K2Te2", "space_group": "P6_3/mmc", "property": "spin–orbit splittings at the band edges", "method": {"name": "r²SCAN with spin–orbit coupling", "program": "dft", "known_error": "In our tests on 11 semiconductors with no atom heavier than tellurium, r²SCAN's split-off energies were typically 5% under the measured ones (in Carrier and Wei, arXiv:cond-mat/0403409), while its gaps are usually too narrow, and its spin splittings have had only one test against measurement (Sakano et al., arXiv:1205.3005)."}, "notes": ["The bands, and so the gap, were made self-consistent with spin–orbit coupling, with no atom moved.", "The crystal has an inversion, which with time reversal keeps every level twofold, so no band's spins are split.", "The remaining notes are on the crystal's structure and ground state.", "A real form can lie above another if it is made at high pressure or temperature. DFT can also misrank two forms, as r²SCAN puts rutile above anatase, and hcp Co above bcc.", "Without spin–orbit coupling, a narrow gap in r²SCAN+rVV10 of a compound of Sb, Te, Hg or Tl can be too wide as well as too narrow.", "With spin–orbit coupling a gap in r²SCAN+rVV10 is usually too narrow, so it needn't be nearer the real one than the gap without."], "structure": {"cell": {"a": 5.557, "c": 12.147}, "sites": [["K", "2a", 0, 0, 0], ["K", "2c", "1/3", "2/3", 0.25], ["Te", "4f", "1/3", "2/3", 0.6342]], "relaxed_in": "r²SCAN+rVV10", "starting_structure": "a calculated one from the Materials Project"}, "values": {"r²SCAN_gap_without_the_coupling_eV": 0.97, "r²SCAN_gap_with_the_coupling_eV": 0.73, "valence_top_at": "Γ", "conduction_bottom_at": "Γ", "valence_spin_splitting_meV": 0, "valence_spin_splitting_coefficient_α_eV_Å": 0, "conduction_spin_splitting_meV": 0, "conduction_spin_splitting_coefficient_α_eV_Å": 0}, "ground_state": {"method": "r²SCAN+rVV10", "program": "dft", "energy_above_hull_meV_per_atom": 17, "magnetic_order": "none"}, "notes_on_the_results": {"notes": ["Without the coupling, neither edge is a threefold level that lies clear of the other bands, so no split-off energy is given.", "The remaining notes are on the crystal's structure and ground state.", "The crystal lies 17 meV per atom above another structure of this formula, one built by analogy with a form of RbTe, in space group Pbam."]}, "run_times": {"this_property": ["r²SCAN single point, 2 runs (8 atoms): 7 s (32 k-points) and 8 s (147 k-points) on 4 vCPUs (AMD EPYC).", "r²SCAN single point with band energies, 2 runs (8 atoms, 108 k-points): 11 s (bands at 3 k-points) and 19 s (bands at 60 k-points) on 4 vCPUs (AMD EPYC).", "r²SCAN+SOC single point with band energies (8 atoms, 75 k-points, with a search for the band edges over many further k-points): 10 s on 16 vCPUs (AMD EPYC).", "Together these used 5.7 vCPU-minutes."]}}